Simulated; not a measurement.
{"formula": "Na4CoAuO5", "space_group": "Cmcm", "property": "effective masses", "method": {"name": "r²SCAN+U without spin–orbit coupling or phonons, as the bare bands' conductivity masses, averaged over each edge's carriers at 300 K", "program": "The DFT code and BoltzTraP2 26.3.1"}, "notes": ["A carrier's mass is the harmonic mean over directions.", "The distance to the next band is the least at one k-point, among the states within 0.1 eV of the edge.", "Spin–orbit coupling on its heavy atoms can change the masses markedly.", "The moments are held in their order, which a real crystal may have lost at 300 K. Another order, even of nearly the same energy, can halve or double a heavy mass.", "These masses can depend strongly on the U, and with the same U two codes differed by a quarter in one of our tests. Real carriers in such a crystal may hop as small polarons, which are left out.", "Coordinates of k are in the reciprocal axes of the conventional cell.", "The remaining notes are on the crystal's structure and ground state.", "In our tests on oxides, the gap in r²SCAN with a U missed measured ones by 0.5 eV on average, and was about as often too wide as too narrow.", "r²SCAN+U can choose the wrong magnetic order, or give one to a crystal that really has none."], "caution": "Some of these results are doubtful; see the notes after them.", "values": {"electron_mass_mₑ": 17, "electron_masses_by_direction_mₑ": {"along b": 12, "along a": 19, "along c": 24}, "electron_density_of_states_mass_mₑ": 16, "effective_density_of_conduction_states_at_300_K_per_cm3": 1.5e+21, "conduction_bottom_at": "near k = (0, 0.36, 0.46)", "distance_to_the_next_conduction_band_of_its_spin_eV": 0.0, "hole_mass_mₑ": 7.9, "hole_masses_by_direction_mₑ": {"along c": 3.9, "along a": 11, "along b": 39}, "hole_density_of_states_mass_mₑ": 15, "effective_density_of_valence_states_at_300_K_per_cm3": 1.5e+21, "valence_top_at": "near k = (0.61, 0, 0)", "distance_to_the_next_valence_band_of_its_spin_eV": 0.0}, "structure": {"cell": {"a": 9.44, "b": 5.772, "c": 10.445}, "sites": [["Na", "8e", 0.3298, 0, 0], ["Na", "8g", 0.1857, 0.1741, 0.25], ["Co", "4c", 0, 0.7287, 0.25], ["Au", "4a", 0, 0, 0], ["O", "4c", 0, 0.4256, 0.25], ["O", "16h", 0.1399, 0.1529, 0.6169]], "relaxed_in": "r²SCAN+U (U = 2.3 eV on Co)", "starting_structure": "a measured one from the Crystallography Open Database"}, "ground_state": {"method": "r²SCAN+U", "program": "dft", "energy_above_hull_meV_per_atom": 12, "magnetic_order": "antiferromagnetic"}, "notes_on_the_results": {"notes": ["HSE06 puts the conduction bottom near k = (0.61, 0, 0), so the electrons' masses may differ from these.", "A check of the slopes at some points suggests that the interpolation makes the electrons about 9% too heavy."], "on_the_method": {"known_error": "We have no test on magnets or on bands as narrow as its electrons' and holes', whose masses depend strongly on the functional and the U, and whose real carriers often hop as small polarons."}}, "run_times": {"this_property": ["r²SCAN+U single point with band energies, 6 runs (22 atoms, 144 k-points, spin-polarised): from 23 s (bands at 2 k-points) to 2.1 min (bands at 320 k-points) on 16 vCPUs (AMD EPYC), summing to 8.8 min.", "BoltzTraP2, band interpolation and Boltzmann transport (22 atoms, 22 bands, 496 irreducible k-points): 8 s on 4 vCPUs (Intel Xeon).", "Together these used 2.3 vCPU-hours."]}}